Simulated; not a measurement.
{"formula": "CaV2Ir2", "space_group": "I4/mmm", "property": "magnetocrystalline anisotropy and orbital moments", "method": {"name": "r²SCAN with spin–orbit coupling, in the projected form, by second variation, summed by tetrahedra", "program": "dft", "known_error": "On 20 ferromagnetic metals in our tests, given their measured structures and orders, it had the measured easy direction for 16 and the anisotropy constant within a factor of two for 10, but another order can reverse its sign. r²SCAN has no unique form for spins that can tilt. On 60 random magnets with small cells, in the DFT code but with smearing, older PAW data and coarser k-meshes, the spin–orbit part in its multicollinear form, which we trust less, differed from the projected form's by a median of 21%, and had the other sign for 6. In the projected form, second variation came within 10% of self-consistent runs for 56 of the 58 of those that had both."}, "notes": ["In the calculated order, spins are opposed in all of the V–V pairs at 3.00 Å and in none at 4.24 Å. The real crystal's pattern can be another.", "With so heavy an element, second variation can be a third off a self-consistent result.", "The anisotropy is for 0 K, and includes the dipolar energy. We haven't tested the orbital moments against measurements."], "caution": "The crystal's structure or ground state is in some doubt; see the notes after the results.", "structure": {"cell": {"a": 4.239, "c": 10.127}, "sites": [["Ca", "2a", 0, 0, 0], ["V", "4d", 0, 0.5, 0.25], ["Ir", "4e", 0, 0, 0.3724]], "relaxed_in": "r²SCAN", "starting_structure": "a calculated one from the Alexandria database"}, "values": {"anisotropy_constant_MJ_per_m3": 7.69, "anisotropy_energy_meV_per_magnetic_atom": 2.2, "easy_axis": "c", "direction_is_clear_of_the_k_point_error": true, "orbital_moments_μB": {"spins along c": {"V": -0.024}, "spins along a": {"V": -0.017}}}, "ground_state": {"method": "r²SCAN", "program": "dft", "energy_above_hull_meV_per_atom": 42, "magnetic_order": "antiferromagnetic"}, "notes_on_the_results": {"notes": ["Spin–orbit coupling is added to the collinear state by second variation. In r²SCAN the spin moments within atomic spheres are V ±0.97 μB.", "The easy axis is c. Spins at right angles to it, along a, cost 2.18 meV per magnetic atom more, so K = 7.69 MJ/m³, to within about 0.55 from the k-points and how they are summed.", "In meV per magnetic atom, the energy along a less that along c is made of +1.87 from spin–orbit coupling in second variation with smearing, +0.31 from removing the smearing and +0.01 from the dipolar fields between the atoms (without a sample's shape). Half the change in each element's spin–orbit energy is Ca +0.00, V −0.01, Ir +1.13. That splits what two elements cause together equally between them, and would add up to the first part if second order were exact. Here the shares add up to +1.12, which is far from it, so they are at best a rough guide to which element causes the anisotropy.", "Orbital moments are means over a site's atoms, projected on orthogonalised (Löwdin) atomic orbitals, in second variation, and positive where parallel to the atom's spin.", "The dipolar part is summed over the spin density of the run without spin–orbit coupling. It leaves out each atom's field on itself, taking an atom to be all the points that lie nearest to it.", "In its projected form, r²SCAN sees the spin density only along the direction that is being tested, so a tilt of the spins away from that direction has no exchange field.", "The finest k-mesh has 13,824 points. The directions' energies are summed on it by tetrahedra, which have no smearing but converge more slowly with the k-mesh. The density, the spin and orbital moments and the elements' shares have a Gaussian smearing of 0.1 eV. The PAW data and the cutoff, of 627 eV, are the defaults of the DFT code.", "The remaining notes are on the crystal's structure and ground state.", "Only some starts reach its moments, and DFT often gives such a metal moments that the real one lacks, so this one's may not be real."]}, "run_times": {"this_property": ["r²SCAN single point (5 atoms, 512 k-points, spin-polarised): 71 s on 4 vCPUs (Intel Xeon).", "NumPy and SciPy, dipolar sum over the spin density: 5 s on 4 vCPUs (Intel Xeon).", "r²SCAN single point with force-theorem magnetic anisotropy, continued from the converged state, 3 runs (5 atoms, 512 k-points, spin-polarised): from 2.9 min to 17 min (13,824-point k-mesh for the non-self-consistent bands) on 4 vCPUs (Intel Xeon), summing to 27 min.", "Together these used 1.9 vCPU-hours."]}}